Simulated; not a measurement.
{"formula": "Ti3Se2", "space_group": "I4/mmm", "property": "one free layer's structure and bands, and the energy to peel it off the crystal", "method": {"name": "r²SCAN+rVV10", "program": "dft", "known_error": "In our tests its exfoliation energies lay within the wide scatter of measurements for three crystals and 35% under the one measurement for a fourth, and of gapless layers only graphene has been compared, whose work function it put 0.3 eV too low."}, "notes": ["The layer's values leave out spin–orbit coupling.", "The shortest contact between the crystal's layers is Se–Se.", "The layer was relaxed with about 14 Å of vacuum between its images, keeping its symmetry, and wasn't tested for distortions or unstable vibrations. Its cell is converged to about 0.3% by its stress, with any steps made between relaxations in fixed cells.", "The space group and the ground state are the bulk crystal's, as are the sizes of the errors in the later notes, though their warnings about the method hold for the layer too."], "structure": {"free_layer": {"layer_group_in_its_standard_setting": "p4/mmm", "cell": {"a": 3.358, "b": 3.358, "gamma": 90.0}, "columns": ["element", "x", "y", "height_Å"], "atoms": [["Ti", 0.5, 0.5, -1.613], ["Ti", 0.0, 0.0, 0.0], ["Ti", 0.5, 0.5, 1.613], ["Se", 0.0, 0.0, -2.646], ["Se", 0.0, 0.0, 2.646]], "relaxed_in": "r²SCAN+rVV10"}, "bulk_crystal": {"cell": {"a": 3.358, "c": 16.481}, "sites": [["Ti", "2a", 0, 0, 0], ["Ti", "4e", 0, 0, 0.4014], ["Se", "4e", 0, 0, 0.1605]], "relaxed_in": "r²SCAN+rVV10", "starting_structure": "a guess, made by putting other elements into a known structure and scaling its cell"}}, "values": {"exfoliation_energy_meV_per_Å2": 27.6, "exfoliation_energy_meV_per_atom": 62, "layer_band_gap_eV": 0.0, "layer_states_at_fermi_level_per_eV_per_atom": 0.38, "layer_work_function_eV": 4.31, "layer_magnetic_order": "none", "layer_thickness_between_outermost_nuclei_Å": 5.29, "layer_strain_when_freed_percent": 0.0, "layer_spacing_in_the_crystal_Å": 8.24, "shortest_contact_between_layers_Å": 3.79}, "ground_state": {"method": "r²SCAN+rVV10", "program": "dft", "energy_above_hull_meV_per_atom": 43, "magnetic_order": "none"}, "run_times": {"this_property": ["r²SCAN+rVV10 single point, 5 runs (5 atoms): from 10 s (289 k-points, cell with vacuum) to 49 s (2,312 k-points) on 4 vCPUs (AMD EPYC), summing to 2.0 min.", "r²SCAN+rVV10 single point (5 atoms, 2,312 k-points): 27 s on 16 vCPUs (AMD EPYC).", "r²SCAN+rVV10 relaxation in a fixed cell, 2 runs (5 atoms, 289 k-points, cell with vacuum, 3 steps): 7 to 9 s each on 16 vCPUs (AMD EPYC).", "r²SCAN+rVV10 single point with band energies (5 atoms, 289 k-points, bands at 126 k-points, cell with vacuum): 10 s on 16 vCPUs (AMD EPYC).", "Together these used 22 vCPU-minutes."]}}